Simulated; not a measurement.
{"property": "how strain changes a point defect's energies", "host": "θ-phase CuAl2", "formula": "CuAl2", "defect": "Ir on a site of Al", "symbol": "Ir_Al", "method": "Plane-wave PAW DFT, in a supercell of 96 sites with 6×6×6 k-points, Methfessel–Paxton smearing of 0.2 eV and the defect's own symmetry, at 0 K and without vibrations, dispersion or spin–orbit coupling. It started on that site and was rattled and relaxed, and no other site was searched. PBEsol relaxed the atoms to 0.005 eV/Å without strain, and to 0.01 at each strain of the series. r²SCAN and RPBE each moved the atoms again, without strain. Each method has its own lattice and elastic constants, and its cutoff's middle is 390 eV in PBEsol, 570 eV in r²SCAN and 390 eV in RPBE. Each relaxed cell was searched for lower electronic states of that symmetry. A strained one starts from the unstrained structure and magnetic order, so another form may come lower under strain. Dipoles come from the stress less the perfect supercell's, averaged over the defect's own symmetry.", "known_error": "On about 4×4×4 k-points the main method (PBEsol, or RPBE in Fe, Co and Ni) missed 63 measured volumes of solutes and vacancies in elemental metals by just over 25% of their mean size on average, with every clear sign right, which narrowly fails a mark that was set beforehand. It was worst in iron and for both vacancies that were checked, whose contractions came out about twice the measured ones. No compound was checked. The series' departures from straight lines depend on the k-mesh, and are unsure.", "definitions": "Strain and stress are positive in tension. The conventional cell's a lies along x and its b in the plane of x and y, and tensors are listed as xx, yy, zz, yz, xz and xy. The elastic dipole is minus the formation energy's slope in the strain, with the atoms' chemical potentials fixed. The relaxation volume is that energy's slope in the pressure, where 1 Å³ is 6.24 meV/GPa. It's the crystal's change of volume at a fixed number of sites. An atom's listed neighbours are only its nearest, and may leave out bonds that are over about a tenth longer. Under biaxial strain the crystal is a film on the named plane with a free face, and under uniaxial stress a bar along the named direction with free sides, both by linear elasticity.", "notes": ["In this host the slopes under biaxial strain or uniaxial stress may depend on the k-mesh. In three of eight repeats on a finer k-mesh in non-cubic metals, a single defect's slope under biaxial strain or uniaxial stress moved by 12 to 17%, while its volume held."], "host_crystal": {"space_group": "I4/mcm", "a_b_c_Å": {"PBEsol": [5.999, 5.999, 4.818], "r²SCAN": [6.0, 6.0, 4.801], "RPBE": [6.107, 6.107, 4.913]}, "volume_per_atom_Å3": {"PBEsol": 14.45, "r²SCAN": 14.4, "RPBE": 15.27}, "bulk_modulus_GPa": {"PBEsol": 109, "r²SCAN": 114, "RPBE": 94}, "elastic_constants_in_PBEsol_GPa": {"C11": 186, "C12": 78, "C13": 65, "C33": 194, "C44": 33, "C66": 54}}, "structure_in_PBEsol": {"point_group_within_0.04_Å": "mm2", "in_words": "One Ir has 1 Al at 2.48 Å, 4 Cu at 2.69 Å and 2 Al at 2.72 Å, and lies 0.19 Å from a site of Al, which in the perfect crystal has 5 neighbours at a mean 2.59 Å.", "nearest_atoms_Å": ["Ir 0.00 0.00 0.00", "Al -1.75 -1.75 0.00", "Cu -0.88 2.25 1.20", "Cu -0.88 2.25 -1.20", "Cu 2.25 -0.88 -1.20", "Cu 2.25 -0.88 1.20", "Al 1.12 1.12 2.21", "Al 1.12 1.12 -2.21"]}, "Bader_charges_and_volumes_in_PBEsol": "Ir -2.03 e and 25.3 Å³; the perfect host's Al +0.90 e and 11.9 Å³; the perfect host's Cu -1.81 e and 19.5 Å³", "elastic_dipole_eV": {"PBEsol": [-1.3, -1.3, -8.6, 0.0, 0.0, -0.6], "r²SCAN": [-0.8, -0.8, -9.2, 0.0, 0.0, -0.3], "RPBE": [-0.9, -0.9, -7.7, 0.0, 0.0, -0.6]}, "relaxation_volume_Å3": {"PBEsol": -5.6, "r²SCAN": -5.1, "RPBE": -5.6}, "slopes_of_the_formation_energy": {"meV_per_%_of_biaxial_strain": {"(0 0 1)": {"PBEsol": -31, "r²SCAN": -47, "RPBE": -30}}, "meV_per_%_of_strain_under_uniaxial_stress": {"[1 0 0]": {"PBEsol": -10, "r²SCAN": -15, "RPBE": -10}}}, "agreement_of_the_methods": "Each of the defect's volumes and slopes has 3 methods. Of the 3 that aren't close to zero, they agree on every sign, and their range is a median 36% of the largest size.", "series_in_PBEsol": {"hydrostatic_pressure": {"volume_change_%": [-1.5, 0.0, 1.5], "pressure_GPa": [1.69, 0.0, -1.58], "defect": {"change_in_formation_energy_meV": [-57, 0, 57], "mean_distance_from_Ir_to_its_3_nearest_Al_Å": [2.635, 2.639, 2.644]}}, "biaxial_strain_on_(0 0 1)": {"strain_%": [-2.0, -1.0, 0.0, 1.0, 2.0], "stress_GPa": [-4.53, -2.26, 0.0, 2.13, 4.16], "volume_change_per_unit_strain": 1.33, "defect": {"change_in_formation_energy_meV": [17, 20, 0, -45, -120], "mean_distance_from_Ir_to_its_3_nearest_Al_Å": [2.628, 2.634, 2.639, 2.642, 2.643]}}, "uniaxial_stress_along_[1 0 0]": {"strain_%": [-1.0, 0.0, 1.0], "stress_GPa": [-1.43, 0.0, 1.45], "volume_change_per_unit_strain": 0.44, "defect": {"change_in_formation_energy_meV": [2, 0, -19], "mean_distance_from_Ir_to_its_3_nearest_Al_Å": [2.64, 2.639, 2.643]}}}, "run_times": ["PBEsol relaxation, in the DFT code (96 atoms): 33 s on 32 vCPUs (AMD EPYC 9755).", "PBEsol relaxation and search for lower states of the perfect supercell, in the DFT code (96 atoms): 37 s on 32 vCPUs (AMD EPYC).", "PBEsol relaxation and search for lower states, in the DFT code (96 atoms): 172 s on 32 vCPUs (AMD EPYC).", "PBEsol relaxations and searches for lower states under strain of the perfect supercell, in the DFT code, 3 runs (96 atoms): 70 to 139 s each on 32 vCPUs (AMD EPYC).", "PBEsol relaxations and searches for lower states under strain, in the DFT code, 3 runs (96 atoms): 356 to 1,279 s each on 32 vCPUs (AMD EPYC, AMD EPYC 9755).", "r²SCAN relaxation and search for lower states of the perfect supercell, in the DFT code (96 atoms): 87 s on 32 vCPUs (AMD EPYC).", "r²SCAN relaxation and search for lower states, in the DFT code (96 atoms): 385 s on 32 vCPUs (AMD EPYC).", "RPBE relaxation and search for lower states of the perfect supercell, in the DFT code (96 atoms): 33 s on 32 vCPUs (AMD EPYC).", "RPBE relaxation and search for lower states, in the DFT code (96 atoms): 321 s on 32 vCPUs (AMD EPYC 9755)."]}